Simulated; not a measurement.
{"formula": "La2NiAu3Al4", "space_group": "P-4m2", "property": "Mössbauer parameters", "of": {"nucleus": "197Au"}, "method": {"name": "r²SCAN", "program": "our DFT code", "known_error": "Those of linear gold(I) were 11 to 38% too small, and those of square-planar gold(III) up to 1.9 mm/s off, most of all where the measured one is near zero."}, "notes": ["Spin–orbit coupling is left out, which can move the gradients at and beside Au. In our tests it moved some heavy elements' by next to nothing, and Bi's in Bi₂Se₃ by over half.", "The line was fitted to shifts from −1.47 to +2.45 mm/s, so one outside that range may be further off."], "caution": "Some of these results are doubtful; see the notes after them.", "values": {"sites": {"Au1": {"isomer_shift_mm_per_s": null, "quadrupole_splitting_mm_per_s": -0.22, "Vzz_1e21_V_per_m2": -2.11, "asymmetry": 0, "Vzz_axis": "along c"}, "Au2": {"isomer_shift_mm_per_s": null, "quadrupole_splitting_mm_per_s": 0.58, "Vzz_1e21_V_per_m2": 5.44, "asymmetry": 0.12, "Vzz_axis": "along c (towards a neighbouring Al)"}}}, "structure": {"cell": {"a": 4.387, "c": 10.441}, "sites": [["La", "2g", 0, 0.5, 0.2439], ["Ni", "1a", 0, 0, 0], ["Au", "1b", 0.5, 0.5, 0], ["Au", "2g", 0, 0.5, 0.6345], ["Al", "1c", 0.5, 0.5, 0.5], ["Al", "1d", 0, 0, 0.5], ["Al", "2g", 0, 0.5, 0.8816]], "relaxed_in": "r²SCAN", "starting_structure": "a calculated one from the Alexandria database"}, "ground_state": {"method": "r²SCAN", "program": "our DFT code", "energy_above_hull_meV_per_atom": 50, "magnetic_order": "none"}, "repeats": [{"of": "a Mössbauer calculation", "report": ["Where the record gives no value, any figure that this repeat has for it isn't a value either.", "Mössbauer parameters of ¹⁹⁷Au, by VASP in r²SCAN, for the crystal at rest and without moments. Every atom is held where it was in our DFT code's calculation of the quadrupole splitting.", "Au1: quadrupole splitting −0.18 mm/s, from Vzz = −1.67 along c and η = 0 (a coarser mesh of k-points changes it by 0.02 mm/s).", "Au2: quadrupole splitting +0.51 mm/s, from Vzz = +4.81 along c (towards a neighbouring Al) and η = 0.15 (a coarser mesh of k-points changes it by 0.03 mm/s).", "The isomer shift isn't repeated, since VASP gives no density at a nucleus.", "Vzz is in 10²¹ V/m², and the splitting is for Q = +547 mb.", "Spin–orbit coupling is left out, which can move the gradients at and beside Au.", "The number of sites follows from the structure, which the repeat holds, so it isn't checked.", "In our repeats of about 150 crystals, VASP's gradients of over 10²¹ V/m² at Os to Hg differed in size from those of our DFT code by a median 19%, and were the larger four times in five."]}], "notes_on_the_results": {"notes": ["The parameters are for atoms at rest. Velocities are for the γ ray of 77.3 keV. The splitting has the sign of eQVzz, for the ground level's tabulated quadrupole moment Q of +547 mb (Stone, IAEA, INDC(NDS)-0833, 2021). A site's number counts its element's sites in the structure's order.", "At Au1 the isomer shift comes out as +4.94 mm/s.", "At Au1, a coarser mesh of k-points changes the quadrupole splitting by 0.02 mm/s.", "At Au2 the isomer shift comes out as +5.50 mm/s.", "By Löwdin's projections in our DFT code, Au1's d orbitals hold 9.55 electrons, and dxy + dx²−y² − (dxz + dyz)/2 − dz² is 0.00, with z along the axis of Vzz; Au2's d orbitals hold 9.52 electrons, and dxy + dx²−y² − (dxz + dyz)/2 − dz² is −0.01, with z along the axis of Vzz. These counts move charge from anions to cations, so they compare only between sites with like neighbours, and to about 0.03 electron. A positive imbalance makes Vzz more positive, but uneven p orbitals, which aren't counted, often outweigh it.", "The isomer shift is against a source in Pt, from the density at the nucleus by a straight line that is fitted to the measured shifts of 12 sites. It misses those by nearly a fifth of their range, so the shift isn't given as a value."]}, "run_times": {"this_property": ["Our DFT code, r²SCAN single point with electric field gradients (10 atoms, 1,960 k-points): 2.5 min on 4 vCPUs (Intel Xeon).", "Our DFT code, r²SCAN single point with electric field gradients on a coarser k-mesh as a check (10 atoms, 968 k-points): 2.1 min on 4 vCPUs (Intel Xeon).", "Our DFT code, r²SCAN single point (10 atoms, 432 k-points): 41 s on 4 vCPUs (AMD EPYC).", "Together these used 21 vCPU-minutes."]}}